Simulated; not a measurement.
{"material": "amorphous Zr₀.₇Hf₀.₃O₁.₂₂N₀.₅₂ on 4H-SiC", "family": "amorphous insulators on GaN and silicon carbide", "design": {"channel": "4H-SiC", "host": "Zr", "guest": "Hf", "share": 0.3, "nitrogen": 0.3}, "what": "one cell of amorphous Zr₀.₇Hf₀.₃O₁.₂₂N₀.₅₂", "formula": "Hf11Zr26N20O44", "method": "Quenched from the melt with the learned potential PET-MAD, which also gave the vibrations, and relaxed with its cell in r²SCAN (our DFT code). The gap with vibrations is from one snapshot, so its difference from the gap at rest is noisy. A gap is at Γ. It passes over one filled level for every 20 anions, and up to as many empty ones that are spread over fewer than ten atoms. The optical permittivity is from r²SCAN in VASP.", "check_against_measurements": {"summary": "Barriers for holes were compared with 18 photoemission values from three groups, mostly of simple oxides on GaN. A change of insulator within one group's values was 0.63 eV off, against 1.03 eV for predicting no change, but among the metal oxides alone it was hardly better than predicting no change. Barriers for electrons failed the same check (1.6 eV off, no better than no change), and oxynitrides, the interface's own dipole and the other properties are unchecked.", "properties": {"barrier for holes": {"bar": "missed, with an error in a change of 0.63 eV, where 0.5 was allowed and predicting no change gives 1.03", "least_change_taken_as_resolved": "0.65 eV"}}, "failed": {"barrier for electrons": "an error in a change of 1.63 eV, against a bar of 0.50 and 1.60 for predicting no change"}}, "known_limit": "Against 12 measured cases on GaN and SiC, ten of this method's conduction edges were within about 0.8 eV, as often high as low. MgO's was about 3 eV too low, and that of an oxide of Al and Ti 1.5 eV too high. So a change in the barrier for electrons between insulators was no better than predicting none.", "caveats": ["By our own rule, a cell is partly crystallised if its cations' strongest Bragg peak is over half a perfect crystal's. Glassy ones have 0.15 to 0.4 of it, and some lie between.", "The hybrid's gaps of these glasses can miss those of real films by about 2 eV either way. Silica's is 9.9 eV against a measured 8.9 (Afanas'ev and Stesmans, 2000), and MgO's barriers on GaN are 2.3 eV for holes and 0.1 for electrons, against a measured 1.2 and 2.8 (Supardan and colleagues, 2019)."], "quench_ps": 13.8, "partly_crystallised": false, "density_g_cm3": 6.78, "optical_permittivity_zz": 5.577, "gap_ev": {"r2scan": 3.23, "hse06": 4.078, "dielectric_dependent_pbe0": 4.253, "dielectric_dependent_pbe0_with_vibrations": 4.075}, "cations": {"Hf": {"anions_around": 6.091, "median_bond_angstrom": 2.113}, "Zr": {"anions_around": 6.346, "median_bond_angstrom": 2.157}}, "largest_force_left_ev_angstrom": 0.044, "structure_from_learned_potential": {"lattice_angstrom": [[10.919, 0.0, 0.0], [0.0, 10.919, 0.0], [0.0, 0.0, 10.919]], "sites_fractional": [["O", 0.2259, 0.5029, 0.4958], ["Hf", 0.276, 0.9567, 0.6442], ["Zr", 0.382, 0.187, 0.8474], ["O", 0.3853, 0.7906, 0.5579], ["Hf", 0.4347, 0.8828, 0.4066], ["N", 0.0059, 0.5586, 0.5762], ["O", 0.8462, 0.382, 0.5246], ["Hf", 0.1419, 0.2765, 0.0856], ["O", 0.6809, 0.2216, 0.569], ["O", 0.4974, 0.5455, 0.2372], ["Zr", 0.8506, 0.9753, 0.839], ["N", 0.5948, 0.7495, 0.7377], ["O", 0.4744, 0.2757, 0.6771], ["O", 0.9672, 0.9186, 0.1563], ["Zr", 0.3312, 0.3818, 0.6119], ["Zr", 0.51, 0.6364, 0.6097], ["O", 0.7575, 0.3191, 0.8046], ["O", 0.6832, 0.643, 0.0978], ["Zr", 0.1797, 0.6322, 0.6302], ["O", 0.9215, 0.559, 0.1099], ["N", 0.6621, 0.4999, 0.6404], ["Zr", 0.7029, 0.8747, 0.5605], ["N", 0.5088, 0.2675, 0.3887], ["O", 0.4761, 0.4838, 0.4783], ["N", 0.0134, 0.8974, 0.7855], ["O", 0.0514, 0.7339, 0.0327], ["O", 0.9551, 0.3056, 0.1307], ["O", 0.5163, 0.8447, 0.9953], ["O", 0.036, 0.1886, 0.9492], ["O", 0.6235, 0.5205, 0.8991], ["Zr", 0.0684, 0.3846, 0.4752], ["Zr", 0.2931, 0.4953, 0.8833], ["Zr", 0.1682, 0.0994, 0.4079], ["N", 0.0529, 0.9396, 0.3831], ["O", 0.0191, 0.7001, 0.2888], ["N", 0.5854, 0.9815, 0.4579], ["O", 0.2327, 0.2753, 0.4823], ["Zr", 0.8608, 0.9742, 0.3097], ["O", 0.1556, 0.8092, 0.59], ["Zr", 0.3932, 0.4084, 0.3185], ["O", 0.7322, 0.0661, 0.2026], ["O", 0.2883, 0.9277, 0.2792], ["N", 0.7865, 0.8018, 0.2857], ["N", 0.7482, 0.5378, 0.3539], ["Zr", 0.3865, 0.7439, 0.1019], ["Hf", 0.6383, 0.6762, 0.2834], ["N", 0.2884, 0.1861, 0.0075], ["Zr", 0.6068, 0.2198, 0.2276], ["Zr", 0.5098, 0.1316, 0.5324], ["Hf", 0.5984, 0.3877, 0.7738], ["O", 0.4941, 0.7955, 0.2464], ["Zr", 0.87, 0.4685, 0.6986], ["Zr", 0.1473, 0.8195, 0.8863], ["O", 0.8652, 0.7691, 0.5469], ["Zr", 0.0947, 0.1956, 0.7707], ["O", 0.2395, 0.686, 0.2112], ["O", 0.0034, 0.2079, 0.4198], ["Zr", 0.903, 0.6307, 0.4233], ["Zr", 0.6599, 0.3931, 0.4723], ["O", 0.7776, 0.1005, 0.9639], ["N", 0.243, 0.3251, 0.7703], ["N", 0.4005, 0.5939, 0.0043], ["N", 0.8557, 0.6198, 0.8215], ["Zr", 0.8677, 0.7543, 0.1163], ["Hf", 0.6993, 0.6857, 0.8871], ["O", 0.5974, 0.7334, 0.4643], ["O", 0.9908, 0.4725, 0.3271], ["Hf", 0.9964, 0.9094, 0.5702], ["O", 0.0152, 0.3091, 0.6412], ["Zr", 0.006, 0.5642, 0.9295], ["Hf", 0.3227, 0.0523, 0.127], ["O", 0.7047, 0.9589, 0.7289], ["Hf", 0.8305, 0.4134, 0.219], ["Zr", 0.5039, 0.8986, 0.8129], ["Zr", 0.8662, 0.1905, 0.564], ["N", 0.1518, 0.6353, 0.8221], ["N", 0.8416, 0.007, 0.503], ["N", 0.7054, 0.3464, 0.0908], ["O", 0.4623, 0.3294, 0.1607], ["Hf", 0.1243, 0.8462, 0.2311], ["O", 0.5292, 0.0669, 0.9189], ["N", 0.3622, 0.5485, 0.7026], ["Zr", 0.8518, 0.2702, 0.9649], ["N", 0.3383, 0.038, 0.4843], ["N", 0.1517, 0.4605, 0.0228], ["O", 0.2366, 0.0744, 0.7903], ["O", 0.4576, 0.3622, 0.909], ["Hf", 0.5433, 0.471, 0.0609], ["O", 0.7517, 0.2852, 0.3293], ["O", 0.3215, 0.8474, 0.8016], ["O", 0.9076, 0.1299, 0.7394], ["O", 0.1894, 0.1447, 0.2228], ["Zr", 0.1138, 0.5479, 0.1929], ["O", 0.4477, 0.035, 0.6983], ["O", 0.1119, 0.0598, 0.5987], ["Zr", 0.6437, 0.9892, 0.0508], ["O", 0.2141, 0.4004, 0.2517], ["O", 0.9607, 0.3976, 0.8577], ["N", 0.771, 0.8514, 0.9788], ["O", 0.4999, 0.0649, 0.1683], ["O", 0.2496, 0.8893, 0.0511]]}, "structure_after_r2scan": {"lattice_angstrom": [[10.855, -0.054, 0.1], [-0.054, 10.931, 0.011], [0.1, 0.011, 10.981]], "sites_fractional": [["O", 0.2264, 0.5047, 0.5003], ["Hf", 0.274, 0.9575, 0.6454], ["Zr", 0.3822, 0.1854, 0.8471], ["O", 0.3879, 0.795, 0.5626], ["Hf", 0.4356, 0.8837, 0.4083], ["N", 0.0042, 0.5613, 0.574], ["O", 0.8505, 0.3812, 0.5236], ["Hf", 0.1384, 0.2743, 0.0852], ["O", 0.6847, 0.219, 0.5668], ["O", 0.4926, 0.5431, 0.2382], ["Zr", 0.8525, 0.9748, 0.8369], ["N", 0.5968, 0.7488, 0.7373], ["O", 0.4759, 0.2781, 0.6794], ["O", 0.9681, 0.9191, 0.1564], ["Zr", 0.3312, 0.3829, 0.6142], ["Zr", 0.5119, 0.6359, 0.6102], ["O", 0.7532, 0.3196, 0.8067], ["O", 0.6853, 0.6466, 0.1013], ["Zr", 0.1757, 0.6339, 0.6308], ["O", 0.9203, 0.5586, 0.1092], ["N", 0.6661, 0.5001, 0.6417], ["Zr", 0.702, 0.8741, 0.5598], ["N", 0.5119, 0.2653, 0.392], ["O", 0.4776, 0.4811, 0.4819], ["N", 0.0181, 0.8988, 0.786], ["O", 0.0527, 0.7307, 0.0347], ["O", 0.9512, 0.3043, 0.1292], ["O", 0.5196, 0.8397, 0.9918], ["O", 0.0323, 0.1901, 0.948], ["O", 0.6215, 0.5214, 0.9047], ["Zr", 0.0716, 0.3859, 0.4683], ["Zr", 0.292, 0.4955, 0.8842], ["Zr", 0.1747, 0.0983, 0.4055], ["N", 0.0529, 0.9412, 0.3817], ["O", 0.0155, 0.7011, 0.2858], ["N", 0.5873, 0.9814, 0.4577], ["O", 0.2466, 0.2823, 0.4684], ["Zr", 0.8594, 0.9747, 0.3077], ["O", 0.1556, 0.8088, 0.5859], ["Zr", 0.3887, 0.401, 0.3267], ["O", 0.7327, 0.0642, 0.2004], ["O", 0.2866, 0.9356, 0.2831], ["N", 0.7836, 0.8027, 0.286], ["N", 0.7463, 0.5369, 0.3544], ["Zr", 0.3885, 0.7422, 0.1035], ["Hf", 0.634, 0.6735, 0.2834], ["N", 0.2844, 0.1822, 0.0055], ["Zr", 0.6073, 0.217, 0.23], ["Zr", 0.5132, 0.1311, 0.5356], ["Hf", 0.5971, 0.3919, 0.7776], ["O", 0.4931, 0.7963, 0.2476], ["Zr", 0.8714, 0.4705, 0.6971], ["Zr", 0.1465, 0.8185, 0.889], ["O", 0.8644, 0.7703, 0.5434], ["Zr", 0.0937, 0.199, 0.7698], ["O", 0.2389, 0.6898, 0.2147], ["O", 0.0101, 0.2093, 0.418], ["Zr", 0.9009, 0.6303, 0.4214], ["Zr", 0.6622, 0.3916, 0.4736], ["O", 0.7752, 0.0997, 0.9607], ["N", 0.2444, 0.3269, 0.7733], ["N", 0.3975, 0.591, 0.0079], ["N", 0.856, 0.6189, 0.824], ["Zr", 0.8662, 0.7543, 0.1166], ["Hf", 0.6983, 0.6867, 0.8873], ["O", 0.5953, 0.7333, 0.463], ["O", 0.9893, 0.4744, 0.3258], ["Hf", 0.9974, 0.91, 0.5642], ["O", 0.0234, 0.3104, 0.6357], ["Zr", 0.0038, 0.561, 0.9299], ["Hf", 0.3238, 0.0524, 0.125], ["O", 0.7065, 0.9566, 0.7289], ["Hf", 0.8287, 0.4133, 0.2171], ["Zr", 0.5026, 0.897, 0.8117], ["Zr", 0.8715, 0.1908, 0.5622], ["N", 0.1518, 0.6348, 0.8233], ["N", 0.8428, 0.007, 0.5024], ["N", 0.7022, 0.3461, 0.0919], ["O", 0.457, 0.3239, 0.1684], ["Hf", 0.1241, 0.8481, 0.231], ["O", 0.5225, 0.0631, 0.9224], ["N", 0.3629, 0.5486, 0.7033], ["Zr", 0.8488, 0.2695, 0.963], ["N", 0.3407, 0.0374, 0.4871], ["N", 0.1481, 0.4576, 0.0211], ["O", 0.2354, 0.0798, 0.7859], ["O", 0.456, 0.3607, 0.9133], ["Hf", 0.5368, 0.465, 0.0647], ["O", 0.7529, 0.2851, 0.3283], ["O", 0.3193, 0.85, 0.8034], ["O", 0.908, 0.1322, 0.7377], ["O", 0.1911, 0.1467, 0.2216], ["Zr", 0.1147, 0.5507, 0.19], ["O", 0.4491, 0.0361, 0.7003], ["O", 0.1129, 0.0603, 0.5944], ["Zr", 0.6439, 0.9883, 0.0497], ["O", 0.2106, 0.4041, 0.2513], ["O", 0.961, 0.3967, 0.8522], ["N", 0.7741, 0.8512, 0.9772], ["O", 0.501, 0.0644, 0.1676], ["O", 0.2506, 0.8879, 0.0548]]}, "run_times": ["r²SCAN and HSE06 on the channel's crystal in our DFT code (8 atoms): 8 s on 16 vCPUs (Intel Xeon).", "melt, quench and vibrations of the glass with PET-MAD, 6 runs (101 atoms): 1,932 to 2,300 s each on 4 vCPUs (AMD EPYC).", "r²SCAN relaxation of the glass in our DFT code, 6 runs (101 atoms): 90 to 422 s each on 16 vCPUs (AMD EPYC, Intel Xeon).", "levels of the glass in our DFT code, once with HSE06 and twice with dielectric-dependent PBE0, 6 runs (101 atoms): 323 to 860 s each on 16 vCPUs (AMD EPYC, Intel Xeon).", "melt and quench of the insulator on the channel with PET-MAD, 10 runs (277 atoms): 632 to 1,728 s each on 16 vCPUs (AMD EPYC, Intel Xeon).", "r²SCAN relaxation of the stack in our DFT code, 10 runs (373 atoms): 204 to 708 s each on 16 vCPUs (AMD EPYC, Intel Xeon)."]}